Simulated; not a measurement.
{"formula": "NbVNi6", "space_group": "Pmm2", "property": "relaxed structure and formation energy", "method": {"name": "r²SCAN", "program": "dft", "known_error": "On alloys and other crystals with few anions or none in our tests, it missed measured formation enthalpies by 0.05 eV per atom and volumes by 1.5% on average. Its competing phases and elements may have used any of our builds. Put on one zero, their energies agreed within 0.13 meV per atom in nine of ten, but about one magnetic run in fifty ended in another state."}, "notes": ["A learned potential took the relaxation's first steps, and DFT finished it. No distortion of lower symmetry was looked for, except any that an order of spins or orbitals brings, so the crystal may be unstable against one.", "The hull is built from a list of measured and predicted phases of these elements, in the same method. Most of those were relaxed by a learned potential and then loosely by DFT, which in a few left the potential's cell as it was.", "In our tests the cohesive energies of 22 transition metals missed by 0.4 eV per atom on average, and a compound carries its elements' errors in proportion.", "The states at the Fermi level are averaged over about 0.1 eV.", "A label such as Ni1 counts that element's sites, in the structure's order.", "The formation energy is relative to bcc Nb, bcc V and ferromagnetic fcc Ni.", "Our list of phases has no other structure of this formula, so none was compared."], "values": {"formation_energy_eV_per_atom": -0.237, "energy_above_hull_meV_per_atom": 16, "cohesive_energy_eV_per_atom": 5.11, "band_gap_eV": 0.0, "states_at_fermi_level_per_eV_per_atom": 0.76, "unenhanced_sommerfeld_coefficient_mJ_per_K2_per_mol_of_atoms": 1.8, "density_g_per_cm3": 8.98, "volume_Å3_per_atom": 11.47, "magnetic_order": "none", "dimensions_of_bonding": 3, "is_polar": true, "nearest_neighbours_Å": {"Ni–Ni": 2.42, "V–Ni": 2.49, "Nb–Ni": 2.5}, "neighbours": {"Nb": "12 Ni at 2.50 to 2.59 Å [anticuboctahedron]", "V": "12 Ni at 2.49 to 2.56 Å [anticuboctahedron]", "Ni1": "2 V at 2.50 Å, 2 Nb at 2.50 Å and 8 Ni (2 at 2.51, 4 at 2.52 and 2 at 2.54 Å) [anticuboctahedron]", "Ni2": "8 Ni (2 at 2.46, 4 at 2.53 and 2 at 2.67 Å), 2 V at 2.51 Å and 2 Nb at 2.56 Å [anticuboctahedron]", "Ni3": "8 Ni at 2.44 to 2.57 Å, 2 Nb at 2.53 and 2.59 Å and 2 V at 2.54 Å [anticuboctahedron]", "Ni4": "8 Ni at 2.42 to 2.67 Å, 2 V at 2.49 and 2.56 Å and 2 Nb at 2.58 Å [anticuboctahedron]"}, "shortest_distances_of_other_pairs_Å": {"Nb–V": 3.52}, "lowest_mixture_of_other_formulas": [{"formula": "NbNi3", "space_group": "Pmmn", "share_of_atoms": 0.5, "formation_energy_eV_per_atom": -0.281, "structure_is_from": "the Materials Project"}, {"formula": "VNi3", "space_group": "I4/mmm", "share_of_atoms": 0.5, "formation_energy_eV_per_atom": -0.223, "structure_is_from": "the Materials Project"}], "energy_above_that_mixture_meV_per_atom": 16}, "structure": {"cell": {"a": 4.138, "b": 5.009, "c": 4.426}, "sites": [["Nb", "1a", 0, 0, 0], ["V", "1d", 0.5, 0.5, 0.3052], ["Ni", "1b", 0, 0.5, 0.9891], ["Ni", "1c", 0.5, 0, 0.3413], ["Ni", "2g", 0, 0.2569, 0.493], ["Ni", "2h", 0.5, 0.2587, 0.8143]], "relaxed_in": "r²SCAN", "before_relaxation": {"source": "a calculated one from the Alexandria database", "space_group": "Pmm2", "cell": {"a": 4.177, "b": 5.069, "c": 4.487}, "sites": [["Nb", "1a", 0, 0, 0], ["V", "1d", 0.5, 0.5, 0.3059], ["Ni", "1b", 0, 0.5, 0.9904], ["Ni", "1c", 0.5, 0, 0.3412], ["Ni", "2g", 0, 0.2572, 0.4926], ["Ni", "2h", 0.5, 0.2585, 0.8145]]}}, "notes_on_the_results": {"notes": ["No lower state came from starting with parallel or opposed spins. The first, coarse run had moments, which died in the relaxation."]}, "run_times": {"relaxation_and_ground_state": ["The learned potential PET-OMat, first guess at the structure, which DFT may not use (8 atoms): 9 s on 4 vCPUs (AMD EPYC).", "r²SCAN single point, 9 runs (8 atoms): from 15 s (504 k-points, light settings) to 51 s (490 k-points, spin-polarised, light settings) on 4 vCPUs (AMD EPYC), summing to 4.0 min.", "r²SCAN single point, 4 runs (16 atoms, spin-polarised, light settings): from 20 s to 35 s (both of those: 252 k-points) on 16 vCPUs (AMD EPYC), summing to 1.8 min.", "r²SCAN relaxation, 2 runs (8 atoms, 420 k-points, spin-polarised): 25 s (5 steps) and 28 s (6 steps) on 16 vCPUs (AMD EPYC).", "r²SCAN single point with band energies (8 atoms, 490 k-points, bands at 390 k-points): 14 s on 16 vCPUs (AMD EPYC).", "Together these used 63 vCPU-minutes."]}}